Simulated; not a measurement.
{"formula": "AlSb0.636P0.364", "space_group": "F-43m", "property": "random alloy", "of": {"alloy": "AlSb1-xPx", "x": 0.364}, "method": {"name": "r²SCAN+rVV10 on a special quasirandom cell of 110 atoms, at 0 K and without the entropy of mixing; the gap is HSE06's without spin–orbit coupling, self-consistent on one k-point, plus what a dense mesh adds in the end members, and with degenerate band edges averaged", "program": "The DFT code, and icet 4.0 for the arrangement", "known_error": "In our tests on 14 alloys of tetrahedral semiconductors, the gap (with spin–orbit coupling, where that was calculated) was on average 0.2 eV narrower than the measured one (mostly at low temperature); and outside the nitrides the bowing was on average 0.1 eV off, and usually too small."}, "notes": ["The distances are means over each shared site's 4 nearest atoms.", "Our list of phases has no other structure of this formula, so none was compared.", "Coordinates of k are in the reciprocal axes of the conventional cell."], "structure": {"cell": {"a": 5.897}, "sites": [["Al", "4a", 0, 0, 0], [{"Sb": 0.636, "P": 0.364}, "4c", 0.25, 0.25, 0.25]], "relaxed_in": "r²SCAN+rVV10", "starting_structure": "one between the relaxed AlSb and AlP, both begun in the structure of AlSb, which is a measured one from the Crystallography Open Database"}, "values": {"band_gap_eV": 1.66, "band_gap_with_spin_orbit_eV": 1.52, "gap_type": "indirect", "valence_top_at": "Γ", "conduction_bottom_at": "near k = (0.89, 0, 0)", "bowing_at_this_x_eV": 1.4, "end_members_gaps_in_this_structure_eV": {"AlSb": 1.76, "AlP": 2.36}, "mixing_energy_meV_per_atom": 49.6, "interaction_parameter_eV_per_shared_site": 0.429, "formation_energy_eV_per_atom": -0.367, "density_g_per_cm3": 3.75, "volume_Å3_per_atom": 25.64, "volume_above_vegards_law_percent": -0.5, "mean_nearest_neighbour_distances_Å": {"Al–Sb": 2.64, "Al–P": 2.42}}, "ground_state": {"method": "r²SCAN+rVV10", "program": "dft", "energy_above_hull_meV_per_atom": 50}, "notes_on_the_results": {"notes": ["The gap with spin–orbit coupling is HSE06's, less the 0.14 eV that the coupling takes from r²SCAN+rVV10's gap in this cell.", "The structure is the supercell's average, in AlSb's symmetry, and the atoms lie up to 0.36 Å from its sites. A learned potential took the relaxation's first steps, and DFT finished it.", "The formation energy is relative to fcc Al, black P (measured enthalpies start from red P or else from white P, which lies higher) and rhombohedral Sb."]}, "run_times": {"this_property": ["r²SCAN+rVV10 single point, 7 runs (2 atoms): from 1 s (1,024 k-points) to 6 s (6×6×6 k-mesh, spin-polarised) on 4 vCPUs, summing to 26 s.", "r²SCAN+rVV10 relaxation, 2 runs (2 atoms, 6×6×6 k-mesh, 4 steps): 6 to 7 s each on 4 vCPUs.", "r²SCAN+rVV10 relaxation (110 atoms, 2×2×2 k-mesh, 4 steps): 19 min on 16 vCPUs (AMD EPYC).", "r²SCAN+rVV10 single point with band energies, 8 runs (2 atoms): from 1 s (6×6×6 k-mesh, bands at 68 k-points) to 3 s (55 k-points, bands at 5 k-points) on 4 vCPUs, summing to 14 s.", "r²SCAN+rVV10 single point with band energies (110 atoms, 1 k-point, bands at 8 k-points): 12 min on 16 vCPUs (AMD EPYC).", "r²SCAN+rVV10+SOC single point with band energies, 4 runs (2 atoms): from 4 s (55 k-points, bands at 5 k-points) to 14 s (5×5×5 k-mesh, bands at 9 k-points) on 4 vCPUs, summing to 36 s.", "r²SCAN+rVV10+SOC single point with band energies (110 atoms, 1 k-point, bands at 2 k-points): 27 min on 32 vCPUs (AMD EPYC).", "The learned potential PET-MAD, first guess at the structure, which DFT may not use (2 atoms): 13 s on 4 vCPUs (Intel Xeon).", "The learned potential PET-MAD, relaxations of the shaken end members, with the choice of their supercell (110 atoms): 39 s on 4 vCPUs (Intel Xeon).", "HSE06 single point with band energies, 4 runs (2 atoms, bands at 5 k-points): from 8 s (6×6×6 k-mesh) to 26 s (55 k-points) on 16 vCPUs, summing to 68 s.", "icet and the learned potential PET-MAD, search for a special quasirandom structure, and its relaxation to start DFT from (110 atoms): 39 s on 4 vCPUs (Intel Xeon).", "HSE06 single point with unfolded bands (110 atoms, 1 k-point, bands at 3 k-points): 24 min on 32 vCPUs (AMD EPYC).", "Together these used 36 vCPU-hours.", "Of these, the runs added for a random alloy's supercell used 36 vCPU-hours.", "Its runs, timed or not, include those on its pure end members."]}}